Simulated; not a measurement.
{"formula": "ScMgPtGa", "space_group": "F-43m", "property": "orbital make-up of the electronic states", "method": {"name": "r²SCAN, with Löwdin's projections of the states", "program": "our DFT code", "known_error": "In our tests on 61 crystals, our DFT code and VASP agreed within 0.05 eV on a centre and 1 point on a share nine times in ten, but another choice of orbitals often changes a share by 10 to 60% of itself, and typically moves a centre by 0.1 eV, or by 0.3 for an early metal's d and 0.7 for a metal's p."}, "notes": ["Our DFT code projects the states on free atoms' orbitals, made orthogonal by Löwdin's method, and our own script averages over energy, so counts and shares are approximate.", "A shell's centre is the mean energy of the middle 80% of its filled states, over all its element's atoms, and its marks are the means around their 10% and 90% points. Its count includes its share of the bonds, so a formally empty shell has one too.", "Energies are from the Fermi level, and states are counted down to −12 eV, or −17 for Sc 3d, Ga 4s and Ga 4p. A shell may have gaps between its marks, so its centre is a mean and needn't be a level. Weight in a distant band can pull a mark far out, and the centre too.", "Densities of states are of both spins, and are converged to about 5%, except beside narrow peaks and in dips. Those at the Fermi level are averaged over about 0.1 eV, so beside a steep edge they take in its tail.", "The rest of the states lies in shells that aren't named, such as most elements' outer s, or in no orbital, as between the atoms. Most metals' empty p shells aren't projected on, so their neighbours' counts and shares take in part of that weight.", "The d shell of Sc is wide enough to take in part of the neighbours' states, so its weight in the filled states and at the Fermi level can be too high.", "These states are calculated without spin–orbit coupling, which would split Pt 5d."], "values": {"filled_shells": {"Sc 3d": {"electrons_per_atom": 2.0, "centre_eV": -2.33, "lower_mark_eV": -5.4, "upper_mark_eV": -0.3}, "Pt 5d": {"electrons_per_atom": 9.1, "centre_eV": -3.48, "lower_mark_eV": -4.4, "upper_mark_eV": -2.2}, "Ga 4s": {"electrons_per_atom": 1.4, "centre_eV": -6.64, "lower_mark_eV": -8.4, "upper_mark_eV": -2.0}, "Ga 4p": {"electrons_per_atom": 2.8, "centre_eV": -2.85, "lower_mark_eV": -5.5, "upper_mark_eV": -0.6}}, "states_at_the_fermi_level_per_eV_per_atom": 0.45, "mean_states_per_eV_per_atom_in_ranges_from_the_fermi_level": {"−1.5 to 0 eV": 0.48, "−0.3 to 0 eV": 0.44, "0 to 0.3 eV": 0.42, "0 to 1.5 eV": 0.34}, "shares_at_the_fermi_level_percent": {"Sc 3d": 43, "Ga 4p": 21, "Pt 5d": 16, "Ga 4s": 3, "the rest": 17}, "states_at_the_fermi_level_per_eV_per_atom_of_its_element": {"Sc 3d": 0.78, "Pt 5d": 0.28, "Ga 4s": 0.047, "Ga 4p": 0.38}}, "structure": {"cell": {"a": 6.505}, "sites": [["Sc", "4a", 0, 0, 0], ["Mg", "4b", 0.5, 0.5, 0.5], ["Pt", "4c", 0.25, 0.25, 0.25], ["Ga", "4d", 0.75, 0.75, 0.75]], "relaxed_in": "r²SCAN", "starting_structure": "a calculated one from the Alexandria database"}, "ground_state": {"method": "r²SCAN", "program": "our DFT code", "energy_above_hull_meV_per_atom": 84, "magnetic_order": "none"}, "notes_on_the_results": {"notes": ["Within 1.5 eV of the Fermi level the density of states, per eV and atom and averaged over about 0.1 eV, is highest (0.57) at −1.25 eV. It stays above half of that from −2.03 to +0.33 eV, which reaches beyond those 1.5 eV. Within 1.5 eV of the Fermi level it is lowest (0.23) at +0.50 eV."]}, "run_times": {"this_property": ["Our DFT code, r²SCAN single point with density of states (4 atoms, 10×10×10 k-mesh, 18×18×18 k-mesh for the density of states): 21 s on 4 vCPUs (AMD EPYC)."]}}